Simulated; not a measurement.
{"film": "amorphous In–Ga oxide (In:Ga = 1:5)", "defect": "one H in an oxygen vacancy", "method": "Plane-wave PAW DFT in VASP 6.6.1, with the potentials In_d, Ga_d_GW, Zn, O and H, at 450 eV, in a periodic amorphous cell of about 72 metal atoms, made self-consistent at the one k-point (¼, ¼, ¼). Each run begins with a rough one in PBEsol, which in a charged cell gives a BRMIX warning, as it starts from neutral atoms. Every run is a single point at a structure that r²SCAN relaxed in our DFT code, in a cell that a learned potential had quenched. A defect's structure is a minimum from a search about one site. It needn't be the lowest there, nor its charge the stable one. The cell has one defect for about 100 O, and a uniform background cancels any charge. Its O are matched to the perfect film's by the least movement, which also names any vacant site, and a distance from the defect is from the nearest of that site and its H. r²SCAN and LAK are meta-GGAs, and HSE06 is a screened hybrid. A quadrupole coupling, as NMR sees it, is C_Q = eQV_zz/h, where V_zz is the largest principal value in size of the electric field gradient at the nucleus, with the atoms at rest and no spin. η is that tensor's asymmetry, from 0 to 1, and near 1 the sign of C_Q means little. Q is 2.85783 for ²H, −25.58 for ¹⁷O, 772 for ¹¹⁵In, 107 for ⁷¹Ga and 122 for ⁶⁷Zn, in mb (Pyykkö, Mol. Phys. 116, 1328, 2018), the last good to 8%. The cores are frozen, so their polarisation is left out. The atoms described are any H, any hydroxyl's O, the nearest metal to any H on metal and, where electrons are trapped, the nearby metal or pair of metals whose spheres gain most s electrons in r²SCAN. Beside an H, those must also match the metals that hold the electrons in our DFT code. If that leaves no O or no metal, the most changed one is added, which is that within 4 Å whose 1s level the defect moves most, up or down. In, Ga and Zn count as bonded to O within 2.65, 2.35 and 2.5 Å, and to H within 2.45, 2.2 and 2.25, and H to O within 1.3.", "film's_making": "The film is modelled by 8 cubic, periodic and stoichiometric cells of 180 atoms, with no surface and no hydrogen of their own. A learned potential cooled each from a melt, at 10 K/ps from 1,900 to 700 K, at no pressure. r²SCAN relaxed the cells to zero pressure, though a cube keeps a shear stress of about 1 GPa, and aged them: it put a vacancy (neutral, and +2) or a proton at each O, or a hydride beside each metal atom, relaxed, undid that and relaxed again, and kept any form that was over 0.04 eV lower with no O–O or metal–metal bond. A wider search can still find lower ones. A sputtered or ALD film isn't made so, and its structure may differ.", "known_errors": "Against PySCF's r²SCAN with all electrons in 11 small molecules, the gradients at In, Ga and Zn were on average 10 to 12% too small with the usual potentials, and 2 to 4% with semicore ones, which free the next s and p shells. With either they were about 4% too small at O, and 3% too large at H. In four cells of amorphous InGaZnO₄, semicore potentials raised In's by 10%, Ga's by 9% and Zn's by 4%. No value here is corrected for that. In five defects' cells with the usual potentials, a cutoff of 600 eV or four k-points moved an element's in r²SCAN by under 1% on average. No larger cell was tried, and no second code has repeated a film.", "lab_check": "Against seven measured couplings of Zn, Ga and O in crystalline oxides and hydroxides, r²SCAN's median miss was 20%, which misses our bar of 15%, LAK's 20% and HSE06's 18%. r²SCAN's were 20 to 26% too small at three Ga, 43% at the one Zn, and up to 17% too large at three O. With semicore potentials, which we tried afterwards, its median miss was 18%. We found none at In or H, or in a film.", "series": "Quadrupole couplings: single H atoms in oxygen vacancies in amorphous In–Ga oxide (In:Ga = 1:5)", "cell": {"name": "cell 7, site 94", "atoms_with_no_defect": "In12 Ga60 O108", "side_Å": 12.94, "film's_density_g/cm³": 5.5}, "charge": "−1", "hydrogen_is": "H on metal", "metals_about_the_vacant_site_in_the_perfect_film": "Ga3", "atoms_within_4_Å_of_the_defect_or_described_below,_by_their_numbers_in_this_cell,_xyz_in_Å": "the vacant site: 0.52 0.07 0.18; H 179: 0.00 0.00 0.00; Ga 37: -0.54 -1.20 -0.88; Ga 70: -0.31 1.94 0.97; Ga 16: 2.51 0.55 0.99; O 158: 2.59 0.56 -0.82; O 156: 1.46 1.77 1.86; O 94: -1.91 1.79 -0.18; O 73: -1.07 0.78 2.30; O 133: 0.56 -2.65 -0.54; O 163: 0.58 2.82 -0.43; O 177: 0.33 -0.98 -2.68; O 84: -1.57 -2.21 1.02; O 89: -2.44 -1.12 -1.18; O 129: 2.81 -0.88 2.15; Ga 40: -0.02 0.94 -3.11; In 11: 2.63 -0.82 -2.50; In 9: 2.10 2.53 -1.80; In 10: -2.35 -1.00 2.54; O 87: 3.24 -2.10 -0.93; Ga 12: 2.22 -3.23 0.17; Ga 47: -0.42 -3.12 2.20; Ga 43: -3.41 1.58 0.83; O 97: 1.39 -3.25 1.96; Ga 29: -2.07 2.98 -1.61; O 164: -0.67 -1.80 3.47", "about_this_form": ["A wider search in r²SCAN has since found a lower form at this site and charge.", "In r²SCAN this form's highest filled level lies over the conduction edge or within 0.3 eV of it, so in a larger cell the band may take its electrons.", "Its H is bonded as at charge +1, and metals nearby trap the two further electrons. Except in Ga-rich films with no In, such forms nearly always lie over their site's form at +1 in HSE06, even with the Fermi level at the conduction edge."], "nuclei": [{"nucleus": "²H of atom 179", "is": "an H on metal", "neighbours_(and_how_many_O_each_metal_has)": "Ga at 1.58 Å (3 O), Ga at 2.19 Å (5 O); nearest O at 2.62 and 2.66 Å", "C_Q_MHz": {"r²SCAN": 0.082, "LAK": 0.085, "HSE06": 0.083}, "η": {"r²SCAN": 0.08, "LAK": 0.08, "HSE06": 0.09}}, {"nucleus": "¹⁷O of atom 177", "is": "the most changed O within 4 Å", "neighbours_(and_how_many_O_each_metal_has)": "Ga at 1.90 Å (4 O), Ga at 2.00 Å (3 O), Ga at 2.02 Å (3 O), In at 2.31 Å (6 O)", "from_the_defect_Å": 2.87, "in_the_perfect_film": "Ga at 1.86 Å (4 O), Ga at 1.97 Å (4 O), Ga at 2.15 Å (5 O), In at 2.40 Å (6 O)", "moved_from_there_Å": 0.15, "in_the_perfect_film_in_r²SCAN": {"C_Q_MHz": 2.54, "η": 0.93}, "C_Q_MHz": {"r²SCAN": -2.75, "LAK": -2.63, "HSE06": -2.78}, "η": {"r²SCAN": 0.54, "LAK": 0.56, "HSE06": 0.59}}, {"nucleus": "⁷¹Ga of atom 37", "is": "the nearest metal to an H on metal", "neighbours": "O at 1.84, 1.92 and 2.02 Å; H at 1.58 Å; nearest metal Ga at 2.89 Å", "from_the_defect_Å": 1.58, "in_the_perfect_film": "O at 1.82, 1.83, 1.90, 2.15 and 2.26 Å; nearest metal Ga at 2.90 Å", "moved_from_there_Å": 0.17, "in_the_perfect_film_in_r²SCAN": {"C_Q_MHz": 28.6, "η": 0.24}, "C_Q_MHz": {"r²SCAN": 25.2, "LAK": 25.4, "HSE06": 25.7}, "η": {"r²SCAN": 0.42, "LAK": 0.41, "HSE06": 0.42}}, {"nucleus": "⁷¹Ga of atom 40", "is": "a metal with a share of the trapped electrons", "neighbours": "O at 1.96, 2.00 and 2.15 Å; nearest metal In at 2.96 Å", "from_the_defect_Å": 3.25, "in_the_perfect_film": "O at 1.85, 1.85, 1.86 and 1.89 Å; nearest metal Ga at 2.99 Å", "moved_from_there_Å": 0.37, "s_electrons_gained_in_r²SCAN": 0.28, "in_the_perfect_film_in_r²SCAN": {"C_Q_MHz": 22.1, "η": 0.64}, "C_Q_MHz": {"r²SCAN": -25.3, "LAK": -26.9, "HSE06": -26.0}, "η": {"r²SCAN": 0.81, "LAK": 0.76, "HSE06": 0.79}}], "other_atoms_within_4_Å": {"columns": "the atom (and its neighbours), its distance from the defect in Å, C_Q in MHz in the perfect film in r²SCAN, the same here in r²SCAN, LAK and HSE06, and η here in r²SCAN", "rows": ["Ga 70 (5 O and 1 H, was 6 O) 2.19 -4.0 -14.6 -15.1 -15.4 0.64", "Ga 16 (4 O, was 5 O) 2.20 -10.2 21.6 21.9 22.7 0.92", "O 158 (In2Ga, was In2Ga2) 2.35 2.64 -5.15 -4.97 -5.29 0.41", "O 156 (Ga3) 2.57 -5.20 6.17 5.75 6.38 0.73", "O 94 (Ga3) 2.62 4.10 5.22 4.91 5.37 0.59", "O 73 (InGa2, was InGa3) 2.66 4.28 6.19 5.82 6.38 0.42", "O 133 (Ga3) 2.76 4.79 4.70 4.46 4.87 0.62", "O 163 (In2Ga) 2.81 -5.18 5.33 4.96 5.56 0.68", "O 84 (InGa2, was InGa3) 2.90 -2.48 3.58 3.39 3.72 0.77", "O 89 (Ga3) 2.93 6.58 6.41 6.09 6.58 0.64", "O 129 (Ga3) 3.17 5.31 5.40 5.10 5.56 0.72", "In 11 (6 O) 3.52 127 141 139 148 0.36", "In 9 (5 O, was 6 O) 3.52 -281 179 178 189 0.76", "In 10 (5 O) 3.61 -297 -289 -287 -303 0.73", "O 87 (InGa2) 3.65 5.38 5.58 5.19 5.81 0.13", "Ga 12 (5 O) 3.71 15.1 11.2 11.4 11.7 0.80", "Ga 47 (4 O) 3.84 15.5 13.9 13.9 -14.4 0.99", "Ga 43 (4 O, was 5 O) 3.85 20.0 29.9 29.9 30.6 0.24", "O 97 (Ga3) 3.87 5.92 5.92 5.53 6.10 0.25", "Ga 29 (4 O) 3.97 17.5 15.8 15.9 16.2 0.67", "O 164 (InGa2) 3.97 4.70 4.81 4.43 5.01 0.23"]}, "run_times": ["r²SCAN ground state, with core levels and field gradients, in VASP, 2 runs (180 atoms): 568 to 840 s each on 16 vCPUs (AMD EPYC, Intel Xeon).", "LAK ground state, with core levels and field gradients, in VASP (180 atoms): 1,237 s on 16 vCPUs (AMD EPYC).", "HSE06 ground state, with core levels and field gradients, in VASP (180 atoms): 5,075 s on 16 vCPUs (AMD EPYC)."]}